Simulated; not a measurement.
{"formula": "Ca5Ga2Al3Sn", "space_group": "P-6m2", "property": "Mössbauer parameters", "of": {"nucleus": "119Sn"}, "method": {"name": "r²SCAN", "program": "dft", "known_error": "In our tests its isomer shifts missed 27 measured ones by 0.12 mm/s on average, and its splittings were typically a quarter off, and too large for tin(II)."}, "notes": ["The parameters are for atoms at rest. Velocities are for the γ ray of 23.87 keV. The splitting has the sign of eQVzz, for the excited level's tabulated quadrupole moment Q of −132 mb (Stone, IAEA, INDC(NDS)-0833, 2021).", "The isomer shift is against CaSnO₃ or SnO₂, from the density at the nucleus by a straight line that is fitted to the measured shifts of 27 sites. How well it ranks similar crystals hasn't been tested.", "Spin–orbit coupling is left out, which can move the gradients at and beside Sn. In our tests it moved some heavy elements' by next to nothing, and Bi's in Bi₂Se₃ by over half."], "structure": {"cell": {"a": 5.51, "c": 10.251}, "sites": [["Ca", "1a", 0, 0, 0], ["Ca", "2h", "1/3", "2/3", 0.3244], ["Ca", "2i", "2/3", "1/3", 0.1904], ["Ga", "2g", 0, 0, 0.2948], ["Al", "3k", 0.8299, 0.1701, 0.5], ["Sn", "1c", "1/3", "2/3", 0]], "relaxed_in": "r²SCAN", "starting_structure": "a calculated one from the Open Quantum Materials Database"}, "values": {"sites": {"Sn": {"isomer_shift_mm_per_s": 1.9, "quadrupole_splitting_mm_per_s": -0.19, "Vzz_1e21_V_per_m2": 2.27, "asymmetry": 0, "Vzz_axis": "along c (towards a neighbouring Ca)"}}}, "ground_state": {"method": "r²SCAN", "program": "dft", "energy_above_hull_meV_per_atom": 1, "magnetic_order": "none"}, "notes_on_the_results": {"notes": ["At Sn, a coarser mesh of k-points changes the quadrupole splitting by 0.04 mm/s.", "By Löwdin's projections, Sn's valence shell holds 1.46 s and 3.46 p electrons, of which the p orbital along the axis of Vzz holds 1.11 electrons, and the two across it 1.17 each on average. These counts move charge from anions to cations, so they compare only between sites with like neighbours, and to about 0.03 electron. In our tests an imbalance of under 0.2 electron followed the gradient poorly. In a few test crystals an s electron was worth about +3.6 mm/s of shift, and a p electron −0.4."]}, "run_times": {"this_property": ["r²SCAN single point with electric field gradients (11 atoms, 1,008 k-points): 13 s on 16 vCPUs (AMD EPYC).", "r²SCAN single point with electric field gradients (11 atoms, 405 k-points): 21 s on 4 vCPUs (AMD EPYC).", "r²SCAN single point (11 atoms, 405 k-points): 27 s on 4 vCPUs (AMD EPYC).", "Together these used 6.7 vCPU-minutes."]}}